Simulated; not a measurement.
{"formula": "BiAsTe3", "space_group": "P2_1/m", "property": "dielectric response", "method": {"name": "r²SCAN perturbation theory for the field, and r²SCAN+rVV10 finite displacements for the vibrations, at 0 K", "program": "dft", "known_error": "In our tests of r²SCAN on salts of Pb or Bi, without spin–orbit coupling, the electronic permittivity was typically 26% too low where it was over 10 (6 crystals)."}, "notes": ["The indices and the reflectance, at normal incidence, hold well below the gap and above the vibrations, and the polarisability is by Clausius and Mossotti's relation. A single permittivity is a mean over directions, and the single index and the reflectance follow from the mean electronic permittivity. The principal indices are listed lowest first, and the birefringence is their spread.", "Tensors have x along a and y in the plane of a and b, and a Born tensor is that of the atom at its site's listed position, with a row for each direction of the field. An element's sites are numbered in the structure's order.", "The listed frequencies are harmonic, at Γ and transverse, with each degenerate set given once. Stability away from Γ wasn't calculated.", "The remaining notes are on the crystal's structure and ground state.", "The ground state's two gaps alone don't show whether spin–orbit coupling has inverted the bands.", "Without spin–orbit coupling, the gap in r²SCAN+rVV10 of a compound of Pb, Bi or Po can be far wider than the real one, as it is in PbTe and Bi₂Te₃.", "With spin–orbit coupling a gap in r²SCAN+rVV10 is usually too narrow, unless the bands are inverted, so it needn't be nearer the real one than the gap without."], "caution": "Some of these results are doubtful; see the notes after them.", "structure": {"cell": {"a": 7.166, "b": 4.177, "c": 11.136, "beta": 99.86}, "sites": [["Bi", "2e", 0.1469, 0.25, 0.1446], ["As", "2e", 0.2701, 0.25, 0.4955], ["Te", "2e", 0.5454, 0.25, 0.3511], ["Te", "2e", 0.7371, 0.25, 0.0292], ["Te", "2e", 0.9538, 0.25, 0.6544]], "relaxed_in": "r²SCAN+rVV10", "starting_structure": "a calculated one from the Alexandria database"}, "values": {"static_permittivity": null, "electronic_permittivity": 25.1, "ionic_permittivity": null, "refractive_index": 5.01, "principal_refractive_indices": [4.304, 5.077, 5.577], "birefringence": 1.273, "reflectance_below_the_gap": 0.445, "electronic_polarisability_Å3_per_formula_unit": 34.9, "static_permittivity_tensor": null, "electronic_permittivity_tensor": [[20.5, 0, 3.2], [0, 31.1, 0], [3.2, 0, 23.8]], "born_charges_e": [{"site": "Bi", "mean": 5.43, "tensor": [[1.75, 0, 1.73], [0, 5.95, 0], [1.28, 0, 8.6]]}, {"site": "As", "mean": 5.8, "tensor": [[6.02, 0, 0.32], [0, 8.69, 0], [0.7, 0, 2.69]]}, {"site": "Te1", "mean": -3.52, "tensor": [[-3.55, 0, -1.01], [0, -3.96, 0], [-1.17, 0, -3.06]]}, {"site": "Te2", "mean": -2.89, "tensor": [[-1.27, 0, -0.55], [0, -3.54, 0], [-0.89, 0, -3.86]]}, {"site": "Te3", "mean": -4.82, "tensor": [[-2.95, 0, -0.49], [0, -7.14, 0], [0.08, 0, -4.37]]}], "infrared_active_frequencies_cm-1": [20, 39, 47, 53, 95, 95, 97, 108, 112, 125, 141, 192], "permittivity_that_each_adds": null, "other_optical_frequencies_cm-1": [29, 39, 54, 64, 70, 70, 82, 91, 97, 100, 108, 120, 124, 140, 174], "highest_polar_longitudinal_frequency_cm-1": 196}, "ground_state": {"method": "r²SCAN+rVV10", "program": "dft", "energy_above_hull_meV_per_atom": 56, "magnetic_order": "none"}, "notes_on_the_results": {"notes": ["The least direct gap is only 0.89 eV in r²SCAN+rVV10, whose gaps are usually too narrow, and spin–orbit coupling is left out, so the electronic permittivity and the figures that follow from it may be far off.", "The static permittivity is too unsure to count as a result. It rests on a polar vibration so soft, at 20 cm⁻¹, that a small error in the forces would change it by more than a fifth. As calculated, the static permittivity would be 520 along b, and from 32.9 to 104 in the plane of a and c, with a mean of 219. The polar vibrations' mean frequency, weighted by what each adds and taken over inverse squares, is only roughly 25 cm⁻¹.", "The lowest optical vibration's kinetic energy is 59% As, 28% Te and 13% Bi, and the highest one's 77% As and 21% Te.", "Spin–orbit coupling more than halves the gap in r²SCAN+rVV10, so these values, which leave it out, may be far off.", "The structure's symmetry forbids piezoelectricity."]}, "run_times": {"this_property": ["r²SCAN+rVV10 finite-difference Γ-point phonons with their ground state (10 atoms, 72 k-points): 7.7 min on 4 vCPUs (Intel Xeon 6975P-C).", "r²SCAN+rVV10 finite-difference Γ-point phonons with their ground state (10 atoms, 280 k-points): 5.6 min on 16 vCPUs (AMD EPYC).", "r²SCAN DFPT permittivity and Born charges with their ground state (10 atoms, 72 k-points, 768-point k-mesh for the density and further k-points of its own for the field's response): 7.6 min on 16 vCPUs (Intel Xeon).", "Together these used 4.0 vCPU-hours."]}}